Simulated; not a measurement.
{"material": "amorphous La₂O₃", "defect": "Cl in place of O", "method": "These results are calculated by density functional theory, in the hybrid HSE06 unless a key names another functional. The film is modelled by 6 periodic cells, with no surface, which were chosen from 9 for a low energy and a wide gap. First the learned potential PET-MAD-S 1.6 quenched them from the melt at about 400 K/ps, with springs to keep hot anions from pairing. r²SCAN then aged each by keeping whichever of over 100 local disturbances lowered it, and r²SCAN+rVV10 relaxed it to zero stress. Plain r²SCAN then relaxed its atoms once more. Each site is a random O atom of a cell. The film only relaxes about the defect, and isn't melted or annealed with it, so an impurity that was there during growth may be bonded otherwise. Our plane-wave PAW DFT code relaxed each charge at fixed volume and spin, first in r²SCAN (500 eV) from distorted starts and from the neighbouring charges' structures, and then in HSE06 (450 eV) from the best of those, at Γ. Spin–orbit coupling and zero-point motion are left out. Charged cells have Kumagai and Oba's correction, and vertical levels that of Gake et al., both in our own code, with the film's dielectric constants from perturbation theory in r²SCAN, at Γ in one to three of its cells.", "known_error": "In our tests, mostly on vacancies, H and main-group guests in oxides and nitrides, a site's thermodynamic level in HSE06 moved by 0.05 eV in VASP at the same structures (root mean square), by 0.2 in a cell four times as large, and by 0.2 with 60% more starts, which moved a mean of six sites by 0.1. Most hardly moved, and a few by 1 eV or more. Those starts moved HSE06's vertical levels by 0.4 eV, and formation energies in both HSE06 and r²SCAN by 0.2, apart from two sites in Si₃N₄. Where we compared them, HSE06's gaps of such cells lay from about 1.5 eV under measured ones (SiO₂ and AlN) to about 1 over (Nb₂O₅), so whether a level near an edge is in a real film's gap isn't settled.", "check_against_measurements": "In HSE06, eleven vertical levels in amorphous oxides were 0.9 eV from measured absorption, photoemission and detrapping energies (root mean square), which misses our bar of 0.6, though an absorption also has the attraction that these leave out. The error in a change was 1.2 eV, against 2.1 for predicting none. HSE06's thermodynamic levels in two silicate glasses failed against redox potentials in melts: under 80% of pairs were in order, and changes were worse than predicting none. A melt compensates each charge and these cells don't, and the errors follow the defect's charge, by about 1 eV for each unit.", "definitions": "A level is the Fermi level at which two relaxed charges are equal in energy, whatever barrier lies between them. A vertical level keeps the atoms of its first charge, and has no attraction between electron and hole. Each method's edges are its own highest filled and lowest empty levels of the same cell with nothing added. They can be tail states, and they and the film's own traps can lie on the miscoordinated atoms that a fast quench leaves. U is the level at which a charge gains an electron less that at which it loses one. It is given only at sites where every carrier is on or beside the defect, so its mean needn't be the difference of the mean levels. A carrier counts as spread if under about half of it lies in a sphere of 15 atoms' volume. So small a cell can't hold a shallow, hydrogen-like state. A state with no unpaired electron is spin-restricted. Each method has its own state of each charge, which is the lowest that it found, except that one with a spread carrier has to be 0.7 eV lower to count, and one with a carrier trapped elsewhere 0.5 eV. Charges that weren't tried can be lower, as the film itself can trap further carriers. A bond is any contact within 0.45 Å of the covalent radii's sum that no third atom bridges at over 80°. Formation energies have the Fermi level at the method's own valence edge, and exchange atoms with Cl₂ molecules and O₂ molecules. They leave out what the glass itself gained, where undoing the defect shows a gain. An atom's spin or share is that in its Voronoi cell.", "charges_tried": ["+1", "0", "−1"], "site": "3 of 6", "place_angstrom": [8.92, 8.48, 7.31], "bonds_of_the_O_that_was_there_in_r2scan": "La at 2.51, La at 2.53, La at 2.55, La at 2.64, La at 2.78 Å", "the_host_cells_atoms_by_number_of_bonds_in_r2scan": {"La": {"5": 4, "6": 26, "7": 11, "8": 1}, "O": {"3": 3, "4": 49, "5": 10, "6": 1}}, "structure_before_relaxing_made_from_the_r2scan_host": {"lattice_angstrom": [[12.016, 0.162, -0.108], [0.164, 12.496, -0.089], [-0.107, -0.09, 12.37]], "positions_angstrom": {"La1": [8.09, 1.04, 2.44], "La2": [10.42, 8.41, 5.29], "La3": [-0.1, 2.39, 2.33], "La4": [3.98, 11.62, 10.92], "La5": [6.99, 3.82, 8.95], "La6": [6.84, 1.63, 11.67], "La7": [10.46, 0.33, 5.22], "La8": [6.87, 6.96, 11.58], "La9": [8.24, 8.17, 2.29], "La10": [6.95, 2.65, 5.37], "La11": [9.88, 7.03, 9.17], "La12": [1.73, 8.96, 7.64], "La13": [0.61, 5.46, 6.5], "La14": [4.09, 5.59, 7.23], "La15": [5.44, 10.59, 2.0], "La16": [4.31, 4.54, 11.42], "La17": [10.5, 10.83, 1.85], "La18": [5.06, 8.24, 4.88], "La19": [2.74, 5.06, 3.24], "La20": [1.53, 2.1, 5.25], "La21": [10.28, 0.56, 11.14], "La22": [1.36, 2.12, 11.33], "La23": [0.82, 9.83, 11.17], "La24": [10.09, 4.97, 3.71], "La25": [1.81, 8.53, 3.94], "La26": [10.39, 3.1, 8.25], "La27": [7.29, 0.26, 8.06], "La28": [10.23, 10.38, 8.37], "La29": [7.69, 10.49, 11.68], "La30": [0.91, -0.04, 8.38], "La31": [6.61, 9.13, 8.41], "La32": [4.17, 1.62, 1.96], "La33": [3.94, 2.12, 8.11], "La34": [3.46, 7.8, 0.71], "La35": [1.84, 11.6, 1.88], "La36": [6.62, 4.45, 1.97], "La37": [7.77, 6.21, 6.21], "La38": [7.89, 10.69, 4.97], "La39": [4.38, 11.75, 5.57], "La40": [9.56, 4.2, 12.11], "La41": [11.58, 7.22, 1.03], "La42": [1.01, 6.06, 10.17], "O43": [9.82, 9.05, 0.65], "O44": [1.26, 7.61, 11.94], "O45": [11.86, 8.51, 9.18], "O46": [8.92, 2.59, 10.29], "O47": [5.72, 7.41, 7.06], "O48": [6.34, 10.86, 6.94], "O49": [0.58, 9.56, 2.28], "O50": [10.22, 6.06, 5.81], "O51": [6.15, 2.35, 3.12], "O52": [3.91, 8.79, 2.81], "O53": [0.32, 0.38, 3.64], "O54": [2.62, 3.73, 6.58], "O55": [11.26, 2.4, 12.38], "O56": [11.62, 11.53, 9.78], "O57": [3.37, 6.47, 4.98], "O58": [8.02, 0.51, 4.67], "O59": [4.53, 4.22, 9.1], "O60": [2.13, 6.62, 8.14], "O61": [2.72, 0.95, 9.76], "O62": [5.93, 1.59, 9.54], "O63": [8.09, 8.43, 10.17], "O64": [5.25, 2.86, 0.33], "O65": [6.81, 4.64, 11.18], "O66": [5.87, 10.48, 10.16], "O67": [5.72, 10.38, 4.26], "O68": [11.59, 5.16, 8.44], "O69": [8.32, 2.35, 7.31], "O70": [7.88, 10.73, 2.4], "O71": [11.08, 4.86, 1.6], "O72": [0.34, 4.13, 4.52], "O73": [11.8, 1.82, 9.55], "O74": [8.12, 6.11, 1.14], "O75": [1.67, 6.81, 2.33], "O76": [3.26, 9.58, 5.79], "O77": [7.74, 4.77, 4.2], "O78": [6.17, 4.46, 6.73], "O79": [0.59, 7.74, 5.82], "O80": [8.89, 12.37, 12.69], "O81": [10.71, 6.13, 11.22], "O82": [5.46, 1.21, 6.56], "O83": [3.86, 12.18, 3.16], "O84": [8.54, 5.4, 8.36], "O85": [1.99, 4.29, 11.29], "O86": [2.57, 0.61, 6.73], "O87": [9.27, 11.73, 6.82], "O88": [14.35, 10.63, 9.37], "O89": [2.57, 0.74, 0.43], "O90": [5.75, -0.14, 0.42], "O91": [3.02, 10.16, 12.54], "O92": [4.43, 5.47, 1.65], "O93": [7.6, 8.12, 4.58], "O94": [12.02, 11.83, 0.25], "O95": [8.65, 11.66, 9.81], "O96": [4.6, 6.82, 11.29], "O97": [10.21, 10.54, 4.2], "O98": [9.96, 2.22, 3.42], "O99": [6.44, 8.77, 0.72], "O100": [10.35, 7.37, 3.17], "O101": [0.09, 10.6, 7.09], "O102": [2.34, 2.74, 2.95], "O103": [8.15, 2.97, 0.99], "O104": [11.69, 1.76, 6.62], "Cl105": [8.92, 8.48, 7.31]}}, "gap_in_hse06_ev": 4.67, "gap_in_r2scan_ev": 3.67, "levels": [{"charges": "+1/0", "above_valence_edge_in_hse06_ev": 4.11, "below_conduction_edge_in_hse06_ev": 0.56, "above_valence_edge_in_r2scan_ev": 3.29, "notes_on_hse06": ["Here a carrier lies mainly on the film's atoms beyond the defect's first neighbours at charge 0, in a trap that the film has anyway or that the defect made."]}, {"charges": "0/−1", "above_valence_edge_in_hse06_ev": 4.44, "below_conduction_edge_in_hse06_ev": 0.23, "above_valence_edge_in_r2scan_ev": 3.65, "notes_on_hse06": ["Here a carrier lies mainly on the film's atoms beyond the defect's first neighbours at charge 0 and −1, in a trap that the film has anyway or that the defect made."]}], "states_in_hse06": [{"charge": "+1", "unpaired_electrons": 0, "lowest_of_the_charges_tried_at_fermi_levels": "below 4.11 eV", "formation_energy_in_hse06_ev": -1.05, "formation_energy_in_r2scan_ev": -0.39, "correction_included_in_hse06_ev": 0.14, "bonds_of_the_added_Cl": "La at 2.84, La at 2.90, La at 2.92, La at 2.97, La at 2.98, La at 3.12 Å", "other_minima": [{"uncorrected_energy_over_this_in_hse06_ev": 0.23, "unpaired_electrons": 0}], "unpaired_electrons_tried_in_either_method": [0], "starts": {"HSE06": 2, "r²SCAN": 8}, "largest_force_ev_per_angstrom": 0.041, "relaxed_positions_of_atoms_that_moved_over_0.15_angstrom": {"La2": [10.59, 8.38, 4.98], "La11": [9.85, 6.96, 9.3], "La25": [1.97, 8.51, 3.92], "La28": [10.34, 10.52, 8.42], "La31": [6.11, 9.13, 8.55], "La37": [7.7, 6.05, 6.12], "O48": [6.27, 10.75, 7.02], "O49": [0.57, 9.59, 2.5], "O63": [7.88, 8.44, 10.07], "O66": [5.86, 10.73, 10.16], "O93": [7.52, 8.01, 4.46], "O100": [10.33, 7.32, 3.03], "Cl105": [8.66, 8.62, 7.12]}}, {"charge": "0", "unpaired_electrons": 1, "carriers": "some trapped elsewhere in the film", "lowest_of_the_charges_tried_at_fermi_levels": "above 4.11 eV and below 4.44 eV", "formation_energy_in_hse06_ev": 3.06, "formation_energy_in_r2scan_ev": 2.91, "bonds_of_the_added_Cl": "La at 2.85, La at 2.89, La at 2.95, La at 2.95, La at 2.97, La at 3.15 Å", "atoms_with_most_spin": [{"atom": "La19", "spin": 0.19, "from_the_added_atom_angstrom": 7.8, "bonds": "O at 2.27, O at 2.30, O at 2.36, O at 2.36 Å"}, {"atom": "La36", "spin": 0.14, "from_the_added_atom_angstrom": 6.9, "bonds": "O at 2.36, O at 2.37, O at 2.47, O at 2.47, O at 2.55, O at 2.67 Å"}, {"atom": "La18", "spin": 0.1, "from_the_added_atom_angstrom": 4.2, "bonds": "O at 2.33, O at 2.37, O at 2.43, O at 2.50, O at 2.50, O at 2.57 Å"}], "other_minima": [{"uncorrected_energy_over_this_in_hse06_ev": 0.25, "unpaired_electrons": 1}], "unpaired_electrons_tried_in_either_method": [1], "starts": {"HSE06": 3, "r²SCAN": 15}, "largest_force_ev_per_angstrom": 0.033, "relaxed_positions_of_atoms_that_moved_over_0.15_angstrom": {"La2": [10.52, 8.38, 4.97], "La11": [9.85, 6.96, 9.31], "La19": [2.96, 5.13, 3.18], "La28": [10.35, 10.51, 8.41], "La31": [6.09, 9.12, 8.55], "La37": [7.7, 6.03, 6.08], "O48": [6.27, 10.75, 7.03], "O49": [0.54, 9.56, 2.44], "O57": [3.17, 6.54, 4.98], "O63": [7.86, 8.41, 10.07], "O66": [5.84, 10.7, 10.16], "O77": [7.86, 4.55, 4.24], "O89": [2.47, 0.81, 0.52], "O92": [4.47, 5.57, 1.42], "O96": [4.59, 6.88, 11.14], "O100": [10.34, 7.32, 3.01], "Cl105": [8.65, 8.61, 7.16]}}, {"charge": "−1", "unpaired_electrons": 0, "carriers": "some trapped elsewhere in the film", "lowest_of_the_charges_tried_at_fermi_levels": "above 4.44 eV", "formation_energy_in_hse06_ev": 7.5, "formation_energy_in_r2scan_ev": 6.56, "correction_included_in_hse06_ev": 0.03, "bonds_of_the_added_Cl": "La at 2.85, La at 2.88, La at 2.94, La at 2.96, La at 2.96, La at 3.18 Å", "trapped_pairs": [{"what": "a pair of electrons", "mainly_on": [{"atom": "La19", "share": 0.16, "from_the_added_atom_angstrom": 7.8, "bonds": "O at 2.30, O at 2.30, O at 2.35, O at 2.39 Å"}, {"atom": "La36", "share": 0.1, "from_the_added_atom_angstrom": 6.9, "bonds": "O at 2.37, O at 2.40, O at 2.48, O at 2.50, O at 2.57, O at 2.68 Å"}]}], "other_minima": [{"uncorrected_energy_over_this_in_hse06_ev": 0.01, "unpaired_electrons": 2, "carriers": "some away from the defect"}, {"uncorrected_energy_over_this_in_hse06_ev": 0.05, "unpaired_electrons": 2}], "unpaired_electrons_tried_in_either_method": [0, 2], "starts": {"HSE06": 3, "r²SCAN": 18}, "largest_force_ev_per_angstrom": 0.013, "relaxed_positions_of_atoms_that_moved_over_0.15_angstrom": {"La1": [8.23, 1.08, 2.45], "La2": [10.48, 8.39, 4.97], "La11": [9.86, 6.95, 9.31], "La14": [4.1, 5.49, 7.08], "La19": [2.94, 5.11, 3.18], "La28": [10.35, 10.51, 8.42], "La31": [6.08, 9.1, 8.54], "La37": [7.69, 6.02, 6.07], "O48": [6.26, 10.74, 7.03], "O50": [10.2, 6.15, 5.69], "O51": [6.27, 2.15, 3.03], "O54": [2.5, 3.74, 6.74], "O57": [3.02, 6.54, 4.99], "O63": [7.83, 8.39, 10.07], "O66": [5.83, 10.69, 10.14], "O77": [7.88, 4.52, 4.25], "O89": [2.49, 0.82, 0.55], "O92": [4.45, 5.57, 1.39], "O96": [4.58, 6.88, 11.13], "O100": [10.34, 7.33, 3.0], "O101": [0.15, 10.75, 7.13], "Cl105": [8.64, 8.6, 7.18]}}]}